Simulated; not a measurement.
{"formula": "Ba5Ta4O15", "space_group": "P-3m1", "property": "the band gap in the modified Becke–Johnson potential, a semilocal stand-in for a hybrid", "method": {"name": "the mBJ potential, starting from the crystal as relaxed in r²SCAN", "program": "VASP 6.6.1", "run_in": "mBJ", "in_general": "Tran and Blaha's potential (2009) is made for gaps. It is self-consistent on the ground state's structure and magnetic order, without spin–orbit coupling. In our tests against measured gaps, it erred by 0.2 eV without bias for 29 common s–p semiconductors, where r²SCAN was 0.55 too low. mBJ averaged 0.7 too low for wide-gap insulators, 0.4 for empty d shells and 1.3 for copper(I). Open d shells can be far off. VASP gives the potential and its levels, and our own scripts find the band edges.", "caveats": ["The authors of mBJ fitted its two parameters to the measured band gaps of 23 solids, and this crystal may have been among them."]}, "values": {"band_gap_in_mBJ_in_eV": 4.23, "excess_of_the_least_direct_gap_over_the_band_gap_in_mBJ_in_eV": 0.01}, "structure": {"cell": {"a": 5.8, "c": 11.85}, "sites": [["Ba", "1a", 0, 0, 0], ["Ba", "2d", "1/3", "2/3", 0.2114], ["Ba", "2d", "1/3", "2/3", 0.5681], ["Ta", "2c", 0, 0, 0.3137], ["Ta", "2d", "1/3", "2/3", 0.8962], ["O", "3e", 0.5, 0, 0], ["O", "6i", 0.1633, 0.8367, 0.3859], ["O", "6i", 0.1689, 0.8311, 0.8093]], "relaxed_in": "r²SCAN", "starting_structure": "a measured one from the Crystallography Open Database"}, "notes_on_the_results": {"notes": ["Band gap in mBJ, by VASP, on the structure that r²SCAN gave: 4.23 eV, indirect, from A to Γ. At their nearest, the two edges' k-points lie 0.27 Å⁻¹ apart. The least direct gap is 4.25 eV, at A.", "The potential's strength c, which follows from the cell's mean of |∇ρ|/ρ, is 1.39. Becke and Johnson's own potential has c = 1.", "Band gap in r²SCAN itself, by our DFT code in the ground state: 3.62 eV, indirect, from A to Γ."]}, "run_times": {"this_calculation": ["VASP, mBJ ground state and band-edge search (24 atoms, 36 k-points): 6.1 min on 16 vCPUs (AMD EPYC)."]}}